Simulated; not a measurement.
{"formula": "RbTmO2", "space_group": "R-3m", "property": "point defect", "of": {"defect": "Mg on Tm's site"}, "method": {"name": "HSE06 supercell at one k-point, with the atoms held where r²SCAN left them after a search in PBEsol, and corrected for its size", "program": "VASP 6.6.1, with our DFT code for the band gap and the permittivities, and pydefect 0.10.1 for the correction", "known_error": "Only two deep acceptors' levels were checked, which were 0.06 and 0.13 eV deeper than measured; it binds localised holes less deeply than our study in r²SCAN, by up to 2 eV in the widest gaps."}, "notes": ["Charges from +3 to −1 were calculated, in a supercell of 48 atoms whose images lie 9.6 Å apart. There, at one mean-value k-point, away from Γ, VASP relaxed 16 defect structures with PBEsol, and then, with r²SCAN, the best at each charge that the defect held. A relaxation stops, often at its first step in the second functional, once it is predicted to gain under 4 meV more in the first or 8 meV in the second, and that gain is counted. One that runs out of steps may have up to 50 meV left. The size correction (after Kumagai and Oba) uses a static permittivity of 9.8 to 15.9 by axis.", "This Mg has no valence electron left to give once the defect's charge is −1, so at +1 the further holes are on the host's atoms. Only the nearest neighbours are listed, so longer bonds may be left out.", "The remaining notes are on the crystal's structure and ground state.", "Tm is calculated as trivalent, with its 4f electrons held in the core, so their moment and levels are left out. Its PAW file is pslibrary's, regenerated with an added f projector that was set by agreement with VASP.", "Tm's empty 4f level may really lie below the conduction band, and narrow the gap.", "The gap in r²SCAN is usually too narrow, unless a real 4f level lies inside it."], "caution": "Some of these results are doubtful; see the notes after them.", "structure": {"cell": {"a": 3.413, "c": 19.455}, "sites": [["Rb", "3a", 0, 0, 0], ["Tm", "3b", 0, 0, 0.5], ["O", "6c", 0, 0, 0.2244]], "relaxed_in": "r²SCAN", "starting_structure": "a measured one from the Crystallography Open Database"}, "values": {"host_band_gap_eV": 5.16, "stable_charges": [1, -1], "further_charges_may_be_stable": true, "transition_levels": [{"charges": "+1/-1", "above_valence_band_eV": 0.81, "below_conduction_band_eV": 4.35}]}, "ground_state": {"method": "r²SCAN", "program": "our DFT code", "energy_above_hull_meV_per_atom": 0, "magnetic_order_without_4f_moments": "none"}, "notes_on_the_results": {"notes": ["VASP then ran HSE06 on four of the defect's structures and on the perfect cell, with the atoms held. Those are the states that were stable in r²SCAN or might become so, and the hybrid hasn't tested any other charge. The valence-band top is the perfect cell's highest level, moved by r²SCAN's step from its k-point to the true top, and the gap of 5.2 eV is HSE06's by our DFT code. The 4f electrons of Tm are held in the core, so any band edge, level or trapping that they would bring is left out.", "As the Fermi level rises through the gap, the defect's charge goes from +1 to −1. (+1/−1) lies 0.81 eV above the valence-band top and 4.35 eV below the conduction-band bottom. It takes more than one electron at once, but there the charge 0 lies 0.05 eV higher, so near that a negative U isn't shown.", "Counting from the valence-band top, the study from r²SCAN's energies, in the same gap, has (+1/0) unsettled at 0.21 eV; (0/−1) at 1.16 eV. That study's energy at a charge of 0 isn't plain r²SCAN's, whose self-interaction tends to spread a carrier. The trapped hole's energy is taken from its orbital, as calculated in the same structure without that carrier.", "At a charge of −1, it has 6 O at 2.25 to 2.31 Å, where Tm had 6 O at 2.27 Å. At a charge of +1, it has 6 O at 2.03 to 2.41 Å, where Tm had 6 O at 2.27 Å, and lies 0.3 Å off the site, and 2 O atoms have moved 0.7 Å towards the defect's site, and two O have formed a bond of 1.56 Å.", "With self-interaction taken out, the study in r²SCAN traps a hole 1.16 eV from the valence-band top, at a charge of 0. Methods can differ by half an eV or more on such a carrier, even on one structure.", "HSE06 often makes so wide a gap too narrow, by a few tenths of an eV or, in the widest, by over 2 eV, so levels may lie further from one edge or both than is given, and one just inside the true gap may be missed.", "Another form of this crystal is 2 meV per atom lower, so this one may be unstable to a distortion that this supercell can't hold."]}, "run_times": {"this_property": ["Our DFT code, r²SCAN single point (4 atoms, 196 k-points): 5 s on 4 vCPUs (Intel Xeon).", "Our DFT code, HSE06 single point with band energies (4 atoms, 100 k-points, bands at 1 k-point): 30 s on 16 vCPUs (Intel Xeon).", "Our DFT code, r²SCAN single point with band energies (4 atoms, 432 k-points, bands at 4 k-points): 6 s on 4 vCPUs (Intel Xeon).", "Our DFT code, r²SCAN DFPT Γ-point phonons, permittivity and Born charges with their ground state (4 atoms, 196 k-points, 256-point k-mesh for the field's response in a reduced basis, 672-point k-mesh for the sum of the electric susceptibility): 2.7 min on 4 vCPUs (Intel Xeon).", "pydefect, finite-size charge corrections, 26 runs: 2 to 3 s each on 4 vCPUs, summing to 64 s.", "Its runs, timed or not, include those on the perfect crystal, and the semilocal search for the defect's structures."]}}